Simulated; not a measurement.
{"material": "amorphous SiO₂/largely crystalline HfO₂ with an oxide layer of 50% Ge and 50% Mo", "family": "dipole layers between amorphous silica and largely crystalline hafnia", "design": {"dopant": "Mo", "codopant": "Ge", "share": 50}, "added_cations_1e14_per_cm2": {"Ge": 3.63, "Mo": 3.63}, "method": "Learned potentials made this structure. NEP89 quenched the two films, and PET-MAD relaxed them, and then, with every mass set to 25 u, melted the middle of the stack at 5000 K, held it at 3200 K for 4.5 ps, cooled it to 1400 K in 9 ps and then to 100 K, and relaxed it. r²SCAN at 500 eV (PAW, Γ point, dipole correction) then relaxed it for up to 12 steps, towards 0.12 eV/Å. Atoms tagged 0 stayed where the potentials put them, and those tagged 2 moved as one body. The undoped stacks' and crystalline oxides' values were calculated beforehand in the DFT code, with the same PAW files. A threshold shift is the vacuum step of a blank, which is the same stack with a layer of HfO₂, less this stack's.", "check_against_measurements": "This method missed its check: for six elements, differences between mean shifts were 0.32 V off, where 0.25 was allowed and predicting no change gives 0.44. That supports a large change's direction, and not its size. The other quantities are unchecked. No measured shift was compared for Ge. No measured shift was compared for Mo.", "limits": "There is no silicon channel, gate metal or fixed charge, and the layer was put at the interface by hand. The potentials have no explicit long-range electrostatics. PET-MAD's energies favour large dipoles more than r²SCAN's do, so it probably exaggerates differences between layers. The slab's free faces can set its gap. The melt's height is fixed by an assumed volume for each oxide, which the added thickness mostly repeats.", "note": "This is one small glass. Its step scatters from glass to glass by 0.6 to 1.2 V, depending on the layer, so only the mean of many is a prediction. A state's shares are as the DFT code divides it among the atoms, and another division would give other shares.", "zero_of_the_shifts": "The blank only adds HfO₂ to HfO₂, which should shift nothing, yet its vacuum step lies 0.26 ± 0.05 V from that of the stack with no layer, for an unknown cause. So the zero of these shifts is unsure by about that much, and those from the blank were mostly more negative than the measured ones.", "threshold_shift_of_all_cells_V": {"mean": -0.362, "standard_error": 0.067, "cells": 127, "mean_from_the_stack_with_no_layer": -0.097}, "r2SCAN": {"vacuum_step_hafnia_less_silica_eV": -2.004, "slab_gap_eV": 2.1, "highest_filled_state_shares": {"O": 0.95, "Si": 0.0, "Hf": 0.03, "Mo": 0.01, "Ge": 0.02}, "lowest_empty_state_shares": {"O": 0.38, "Si": 0.01, "Hf": 0.01, "Mo": 0.59, "Ge": 0.01}, "threshold_shift_V": 0.665, "largest_force_left_eV_per_angstrom": 1.43, "dopants": {"Ge": {"effective_coordination_number": 4.7, "oxygen_bond_angstrom": 1.822, "share_of_its_oxygens_on_Si": 0.0, "share_of_its_oxygens_on_Hf": 0.78}, "Mo": {"effective_coordination_number": 3.77, "oxygen_bond_angstrom": 1.779, "share_of_its_oxygens_on_Si": 0.07, "share_of_its_oxygens_on_Hf": 0.33}}, "Si_O_Si_bridges": 47, "oxygens_on_one_Si": 2, "O_O_bonds": 0}, "structure_from_the_learned_potentials": {"cell_angstrom": [10.5, 10.5, 30.0], "elements": "O Si O O O O Si O O O Si O O O Si O O Si O Si O Si O O O Si O Si Si O Si Si O O O O Si O O O O O Si O O O O O Si Si Si Si O O O O O O O O Si O O Si Si Si O O Si O Si O Hf O O O Hf Hf Hf O O O Hf Hf O O O Hf Hf O O Hf O O O O Hf O O Hf Hf Hf O O O O O O Hf O Hf O O O O O Hf O Hf Hf O Hf O Hf O O O O O O Hf O Hf O O O O O Hf Hf O O O O O Mo O Ge O O O O O O Ge Mo Ge O O O O Mo O O O O O Ge O O O Mo", "tags": "1010111101100101101110101000101111011100001000010010101001000001011011002222222111221221121211111221122211222111212121212121212122112212121112111111111111111111111111111111", "positions_angstrom": [[6.781, 2.157, 13.765], [9.276, 6.598, 8.77], [1.654, 10.019, 10.419], [2.996, 5.014, 5.053], [8.15, 2.715, 10.721], [8.314, 7.998, 12.131], [8.928, 3.584, 11.88], [10.223, 9.843, 12.07], [1.563, 6.036, 6.784], [8.582, 6.289, 10.19], [0.855, 0.339, 11.561], [9.256, 2.443, 7.337], [2.486, 1.594, 8.777], [6.107, 1.34, 11.21], [8.118, 1.306, 7.226], [8.137, 10.382, 10.697], [2.764, 5.968, 17.314], [5.619, 5.34, 8.324], [3.472, 1.258, 11.009], [2.864, 0.384, 9.788], [8.101, 10.437, 13.342], [3.418, 9.474, 7.307], [2.581, 3.189, 12.859], [8.483, 7.932, 8.251], [4.44, 1.567, 13.285], [4.455, 5.193, 5.756], [5.246, 6.572, 5.393], [1.819, 4.564, 6.12], [5.731, 2.198, 12.549], [4.248, 5.209, 7.414], [3.034, 1.662, 12.538], [0.804, 3.285, 10.2], [1.286, 5.453, 12.841], [10.231, 4.093, 11.093], [0.328, 7.123, 8.716], [2.158, 7.23, 14.69], [8.63, 9.6, 12.048], [2.167, 4.097, 10.561], [0.644, 3.569, 8.624], [4.739, 2.2, 7.47], [10.146, 8.079, 6.342], [4.772, 8.794, 6.731], [7.935, 6.461, 11.671], [6.522, 4.073, 7.805], [7.016, 1.912, 6.192], [3.622, 9.763, 8.91], [6.17, 6.789, 7.852], [5.607, 3.751, 12.084], [5.922, 2.996, 6.714], [5.887, 7.631, 6.478], [7.437, 1.306, 10.276], [8.675, 8.676, 6.826], [1.794, 0.676, 12.855], [8.685, 10.321, 6.875], [0.56, 1.761, 10.774], [0.257, 4.085, 6.017], [2.465, 3.141, 6.641], [8.346, 5.031, 12.413], [2.119, 8.528, 7.16], [7.323, 1.287, 8.641], [10.026, 3.853, 7.471], [3.101, 0.407, 6.574], [5.366, 3.873, 5.454], [5.259, 5.204, 11.469], [0.922, 7.451, 7.223], [8.204, 1.447, 13.941], [5.875, 7.345, 15.443], [9.201, 5.213, 7.871], [2.462, 4.594, 12.075], [5.257, 5.156, 9.856], [3.167, 1.871, 7.322], [7.318, 8.254, 5.988], [9.789, 2.489, 23.418], [8.434, 9.493, 24.878], [3.184, 5.989, 24.888], [8.434, 5.988, 24.879], [9.802, 5.988, 23.411], [7.133, 4.236, 24.517], [9.802, 9.49, 23.409], [9.544, 5.821, 21.28], [8.948, 10.093, 19.066], [4.308, 9.496, 21.304], [1.887, 7.739, 24.518], [7.139, 7.74, 24.509], [3.527, 3.712, 18.879], [8.376, 0.753, 22.928], [5.984, 2.491, 24.946], [0.129, 2.746, 19.484], [8.214, 7.844, 20.803], [3.126, 4.231, 22.937], [6.104, 9.674, 17.322], [1.88, 0.741, 24.525], [8.526, 1.293, 15.554], [6.93, 2.33, 20.978], [6.315, 6.384, 11.798], [1.771, 6.133, 21.318], [5.565, 9.533, 19.614], [0.732, 2.489, 24.947], [5.655, 4.237, 23.133], [5.528, 2.382, 19.391], [2.852, 4.284, 20.829], [4.55, 5.989, 23.415], [0.406, 4.237, 23.135], [5.994, 5.994, 24.938], [9.82, 7.514, 19.521], [9.46, 2.43, 21.129], [3.138, 7.741, 22.933], [5.654, 0.743, 23.133], [4.538, 2.49, 23.424], [8.808, 4.088, 19.098], [2.745, 0.867, 20.788], [4.333, 5.92, 21.038], [5.995, 9.488, 24.939], [1.225, 4.692, 15.564], [5.665, 7.741, 23.121], [6.955, 9.561, 21.152], [7.133, 0.742, 24.516], [6.847, 7.892, 19.328], [4.549, 9.491, 23.417], [8.153, 0.635, 20.799], [3.176, 2.492, 24.906], [3.039, 7.801, 20.846], [8.377, 4.23, 22.929], [7.877, 4.183, 20.889], [0.743, 5.993, 24.942], [6.361, 2.815, 17.597], [3.183, 9.492, 24.889], [4.186, 2.609, 21.215], [0.406, 0.744, 23.134], [3.125, 0.753, 22.938], [8.0, 0.12, 17.343], [9.447, 1.708, 17.854], [1.881, 4.236, 24.524], [8.426, 2.491, 24.897], [9.57, 9.525, 21.339], [0.417, 7.74, 23.125], [7.014, 6.145, 21.006], [8.389, 7.741, 22.924], [0.366, 9.442, 19.434], [7.27, 4.59, 17.721], [8.761, 9.021, 16.465], [0.742, 9.486, 24.94], [1.028, 4.676, 19.448], [4.428, 7.797, 19.391], [3.775, 5.54, 12.032], [2.629, 4.219, 17.304], [9.168, 2.495, 13.094], [1.889, 7.767, 17.4], [6.23, 4.313, 19.698], [0.474, 6.938, 16.674], [3.415, 8.424, 16.827], [4.174, 0.718, 19.354], [1.066, 9.322, 17.619], [4.87, 9.735, 14.719], [5.682, 6.363, 19.667], [5.068, 8.708, 16.04], [9.252, 7.368, 16.289], [8.255, 6.225, 17.033], [1.73, 7.432, 19.211], [8.892, 3.925, 16.031], [9.71, 6.868, 14.582], [0.913, 6.107, 14.549], [1.658, 2.69, 20.958], [1.839, 9.464, 20.882], [1.048, 3.066, 17.505], [3.666, 3.627, 16.144], [5.735, 5.872, 17.978], [0.411, 6.205, 20.128], [6.808, 0.708, 19.131], [0.449, 2.09, 14.991], [1.011, 0.9, 19.521], [10.04, 2.638, 16.296]]}, "structure_after_r2SCAN": {"cell_angstrom": [10.5, 10.5, 30.0], "elements": "O Si O O O O Si O O O Si O O O Si O O Si O Si O Si O O O Si O Si Si O Si Si O O O O Si O O O O O Si O O O O O Si Si Si Si O O O O O O O O Si O O Si Si Si O O Si O Si O Hf O O O Hf Hf Hf O O O Hf Hf O O O Hf Hf O O Hf O O O O Hf O O Hf Hf Hf O O O O O O Hf O Hf O O O O O Hf O Hf Hf O Hf O Hf O O O O O O Hf O Hf O O O O O Hf Hf O O O O O Mo O Ge O O O O O O Ge Mo Ge O O O O Mo O O O O O Ge O O O Mo", "tags": "1010111101100101101110101000101111011100001000010010101001000001011011002222222111221221121211111221122211222111212121212121212122112212121112111111111111111111111111111111", "positions_angstrom": [[6.987, 2.287, 13.785], [9.276, 6.598, 8.77], [1.716, 10.069, 10.441], [2.996, 5.014, 5.053], [8.266, 2.811, 10.676], [8.398, 8.102, 12.144], [9.041, 3.705, 11.838], [10.366, 9.874, 12.114], [1.563, 6.036, 6.784], [8.597, 6.337, 10.198], [0.966, 0.396, 11.6], [9.256, 2.443, 7.337], [2.486, 1.594, 8.777], [6.264, 1.408, 11.262], [8.118, 1.306, 7.226], [8.307, 10.486, 10.707], [3.711, 6.236, 17.026], [5.619, 5.34, 8.324], [3.628, 1.246, 10.974], [2.924, 0.404, 9.785], [8.329, 10.615, 13.345], [3.418, 9.474, 7.307], [2.793, 3.197, 12.788], [8.483, 7.932, 8.251], [4.615, 1.568, 13.292], [4.455, 5.193, 5.756], [5.246, 6.572, 5.393], [1.819, 4.564, 6.12], [5.906, 2.261, 12.606], [4.248, 5.209, 7.414], [3.226, 1.657, 12.506], [0.875, 3.324, 10.19], [1.456, 5.405, 12.884], [10.337, 4.212, 11.043], [0.328, 7.123, 8.716], [3.015, 7.15, 14.308], [8.765, 9.707, 12.076], [2.26, 4.121, 10.512], [0.644, 3.569, 8.624], [4.739, 2.2, 7.47], [10.146, 8.079, 6.342], [4.772, 8.794, 6.731], [8.009, 6.56, 11.692], [6.522, 4.073, 7.805], [7.016, 1.912, 6.192], [3.622, 9.763, 8.91], [6.17, 6.789, 7.852], [5.723, 3.806, 12.12], [5.922, 2.996, 6.714], [5.887, 7.631, 6.478], [7.55, 1.377, 10.276], [8.675, 8.676, 6.826], [1.97, 0.7, 12.852], [8.685, 10.321, 6.875], [0.653, 1.828, 10.832], [0.257, 4.085, 6.017], [2.465, 3.141, 6.641], [8.462, 5.137, 12.42], [2.119, 8.528, 7.16], [7.323, 1.287, 8.641], [10.026, 3.853, 7.471], [3.101, 0.407, 6.574], [5.366, 3.873, 5.454], [5.372, 5.244, 11.48], [0.922, 7.451, 7.223], [8.453, 1.633, 13.953], [7.215, 7.77, 15.381], [9.201, 5.213, 7.871], [2.611, 4.586, 12.016], [5.346, 5.171, 9.872], [3.167, 1.871, 7.322], [7.318, 8.254, 5.988], [11.001, 2.96, 23.281], [9.646, 9.964, 24.742], [4.395, 6.46, 24.752], [9.645, 6.459, 24.743], [11.014, 6.459, 23.275], [8.344, 4.707, 24.381], [11.013, 9.961, 23.273], [10.755, 6.274, 21.122], [10.172, 10.739, 18.946], [5.475, 9.962, 21.176], [3.099, 8.209, 24.382], [8.35, 8.21, 24.373], [4.719, 4.155, 18.738], [9.587, 1.224, 22.791], [7.196, 2.962, 24.81], [1.307, 3.203, 19.369], [9.417, 8.316, 20.676], [4.337, 4.702, 22.8], [7.144, 10.102, 17.223], [3.091, 1.212, 24.389], [8.963, 1.596, 15.463], [8.119, 2.807, 20.855], [6.392, 6.449, 11.83], [2.95, 6.586, 21.221], [6.73, 9.997, 19.508], [1.943, 2.96, 24.811], [6.866, 4.707, 22.997], [6.682, 2.856, 19.294], [4.036, 4.746, 20.712], [5.761, 6.46, 23.279], [1.618, 4.707, 22.998], [7.206, 6.465, 24.801], [11.059, 8.033, 19.418], [10.66, 2.89, 21.016], [4.35, 8.212, 22.797], [6.865, 1.214, 22.997], [5.749, 2.961, 23.288], [9.975, 4.486, 18.958], [3.926, 1.317, 20.668], [5.526, 6.39, 20.9], [7.207, 9.958, 24.803], [1.842, 4.873, 15.627], [6.876, 8.212, 22.985], [8.146, 10.025, 21.031], [8.344, 1.213, 24.38], [8.038, 8.366, 19.213], [5.761, 9.962, 23.281], [9.326, 1.114, 20.681], [4.387, 2.963, 24.77], [4.214, 8.249, 20.697], [9.588, 4.701, 22.793], [9.073, 4.658, 20.757], [1.954, 6.463, 24.806], [7.431, 3.281, 17.506], [4.395, 9.963, 24.753], [5.369, 3.09, 21.09], [1.617, 1.214, 22.998], [4.336, 1.224, 22.802], [9.018, 0.65, 17.219], [10.563, 2.254, 17.555], [3.092, 4.707, 24.388], [9.638, 2.962, 24.76], [10.758, 9.997, 21.203], [1.628, 8.211, 22.988], [8.213, 6.62, 20.889], [9.601, 8.212, 22.788], [1.519, 9.984, 19.266], [8.395, 5.031, 17.583], [9.854, 9.514, 16.457], [1.953, 9.957, 24.804], [2.205, 5.101, 19.324], [5.604, 8.276, 19.245], [3.875, 5.576, 12.0], [3.732, 4.493, 17.186], [9.372, 2.646, 13.037], [3.025, 8.091, 17.244], [7.41, 4.8, 19.591], [1.564, 7.42, 16.43], [4.544, 8.556, 16.522], [5.333, 1.184, 19.247], [2.316, 9.681, 17.515], [5.93, 9.989, 14.594], [6.88, 6.83, 19.541], [6.234, 9.034, 15.938], [10.305, 7.875, 16.306], [9.528, 6.687, 17.201], [2.983, 7.691, 19.041], [9.607, 4.318, 15.846], [10.523, 7.297, 14.565], [1.573, 6.315, 14.502], [2.848, 3.152, 20.843], [3.014, 9.898, 20.686], [2.23, 3.366, 17.409], [4.633, 3.914, 15.911], [6.868, 6.337, 17.847], [1.629, 6.671, 19.978], [7.939, 1.168, 19.018], [1.032, 2.386, 14.808], [2.231, 1.385, 19.37], [11.08, 3.34, 16.128]]}, "run_times": ["melt and quench of 2 cells with the learned potential PET-MAD, 64 runs (172 atoms): 2,213 to 8,244 s each on 4 vCPUs (AMD EPYC, Intel Xeon).", "r²SCAN relaxation, 128 runs (172 atoms): 115 to 1,035 s each on 16 vCPUs (AMD EPYC, Intel Xeon).", "HSE06 single point, 4 runs (172 atoms): 483 to 725 s each on 16 vCPUs (AMD EPYC, Intel Xeon)."]}